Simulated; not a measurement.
{"formula": "Ca2CoGa6", "space_group": "P-3m1", "property": "relaxed structure and formation energy", "method": {"name": "r²SCAN", "program": "dft", "known_error": "On magnetic metals in our tests, it missed measured formation enthalpies by 0.08 eV per atom and volumes by 2% on average. Its competing phases and elements may have used any of our builds. Put on one zero, their energies agreed within 0.13 meV per atom in nine of ten, but about one magnetic run in fifty ended in another state."}, "notes": ["A learned potential took the relaxation's first steps, and DFT finished it. No distortion of lower symmetry was looked for, except any that an order of spins or orbitals brings, so the crystal may be unstable against one.", "The hull is built from a list of measured and predicted phases of these elements, in the same method. Most of those were relaxed by a learned potential and then loosely by DFT, which in a few left the potential's cell as it was.", "In our tests the cohesive energies of 22 transition metals missed by 0.4 eV per atom on average, and a compound carries its elements' errors in proportion.", "The states at the Fermi level are averaged over about 0.1 eV.", "The formation energy is relative to fcc Ca, ferromagnetic fcc Co (lower in r²SCAN than its usual form) and α-Ga.", "Our list of phases has no other structure of this formula, so none was compared.", "r²SCAN puts the magnetic metals Cr, Fe and Co too low in energy beside many of their compounds, so one that has been made can seem unstable, most of all where that element is among its competing phases. In our tests, the formation energies of CoSb, Co₂P, Zr₂Co, HfCo₂, FeGe, FeSi and Cr₃Si lay about 0.1 to 0.2 eV per atom above measured ones, but those of Pt's alloys with Cr or Fe (CrPt₃, FePt, FePt₃ and Fe₃Pt) lay about as far below.", "r²SCAN can give a metal moments that are too large, or that the real one lacks, and can choose the wrong order."], "values": {"formation_energy_eV_per_atom": -0.358, "energy_above_hull_meV_per_atom": 111, "cohesive_energy_eV_per_atom": 3.24, "band_gap_eV": 0.0, "states_at_fermi_level_per_eV_per_atom": 0.42, "unenhanced_sommerfeld_coefficient_mJ_per_K2_per_mol_of_atoms": 0.98, "density_g_per_cm3": 5.64, "volume_Å3_per_atom": 18.24, "magnetic_order": "antiferromagnetic", "kind_of_order_is_decided_in_this_method": true, "net_moment_μB_per_formula_unit": 0.0, "dimensions_of_bonding": 3, "is_polar": false, "nearest_neighbours_Å": {"Co–Ga": 2.48, "Ca–Ga": 3.04}, "neighbours": {"Ca": "12 Ga (6 at 3.04, 3 at 3.14 and 3 at 3.44 Å) and 3 Co at 3.44 Å", "Co": "6 Ga at 2.48 Å and 6 Ca at 3.44 Å [distorted icosahedron]", "Ga": "1 Co at 2.48 Å, 6 Ga (2 at 2.66, 2 at 2.85 and 2 at 2.92 Å) and 4 Ca (2 at 3.04, 1 at 3.14 and 1 at 3.44 Å)"}, "shortest_distances_of_other_pairs_Å": {"Ca–Ca": 3.75}, "lowest_mixture_of_other_formulas": [{"formula": "CaGa2", "space_group": "P6_3/mmc", "share_of_atoms": 0.667, "formation_energy_eV_per_atom": -0.601, "structure_is_from": "the Materials Project"}, {"formula": "CoGa2", "space_group": "P4/mmm", "share_of_atoms": 0.333, "formation_energy_eV_per_atom": -0.204, "structure_is_by_analogy": true}], "energy_above_that_mixture_meV_per_atom": 111}, "structure": {"cell": {"a": 5.77, "c": 5.693}, "sites": [["Ca", "2d", "1/3", "2/3", 0.1505], ["Co", "1a", 0, 0, 0], ["Ga", "6i", 0.1688, 0.8312, 0.6812]], "relaxed_in": "r²SCAN", "before_relaxation": {"source": "a calculated one from the Alexandria database", "space_group": "P-3m1", "cell": {"a": 5.927, "c": 5.563}, "sites": [["Ca", "2d", "1/3", "2/3", 0.1705], ["Co", "1a", 0, 0, 0], ["Ga", "6i", 0.1697, 0.8303, 0.687]]}}, "run_times": {"relaxation_and_ground_state": ["The learned potential PET-OMat, first guess at the structure, which DFT may not use (9 atoms): 8 s on 4 vCPUs (Intel Xeon).", "r²SCAN single point, 5 runs (9 atoms): from 7 s (180 k-points, light settings) to 21 s (288 k-points, spin-polarised, light settings) on 4 vCPUs (AMD EPYC), summing to 72 s.", "r²SCAN single point, 8 runs (spin-polarised): from 11 s (18 atoms, 108 k-points, light settings) to 52 s (18 atoms, 500 k-points) on 16 vCPUs (AMD EPYC), summing to 3.2 min.", "r²SCAN relaxation, 3 runs (spin-polarised): from 17 s (9 atoms, 336 k-points, 5 steps) to 25 s (18 atoms, 144 k-points, 4 steps) on 16 vCPUs (AMD EPYC), summing to 65 s.", "r²SCAN single point with band energies (18 atoms, 500 k-points, bands at 112 k-points, spin-polarised): 49 s on 16 vCPUs (AMD EPYC).", "Together these used 86 vCPU-minutes."]}}